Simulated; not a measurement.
{"formula": "Ba2Zn4Ge3Si", "space_group": "P-4m2", "property": "electric field gradients and quadrupole couplings", "method": {"name": "r²SCAN", "program": "dft", "known_error": "In our tests on 74 crystals, 83 quadrupole couplings of various elements lay typically 10% from the measured ones, and within 25% four times in five, though small ones can be far off."}, "notes": ["The gradients are for atoms at rest. Vzz is the tensor's principal value of largest size. A coupling is the size of eQVzz/h, for the isotope's tabulated quadrupole moment Q (Stone, IAEA, INDC(NDS)-0833, 2021). A site's number counts its element's sites in the structure's order."], "caution": "Some of these results are doubtful; see the notes after them.", "values": {"sites": {"Ba": {"Vzz_1e21_V_per_m2": 3.7, "asymmetry": 0.1, "isotope": "137Ba", "quadrupole_coupling_size_MHz": 21.1, "highest_NQR_line_MHz": 10.6}, "Zn1": {"Vzz_1e21_V_per_m2": -1.95, "asymmetry": 0.0, "Vzz_axis": "along c", "isotope": "67Zn", "quadrupole_coupling_size_MHz": 5.76, "highest_NQR_line_MHz": 1.73}, "Zn2": {"Vzz_1e21_V_per_m2": -1.95, "asymmetry": 0.0, "Vzz_axis": "along c", "isotope": "67Zn", "quadrupole_coupling_size_MHz": 5.74, "highest_NQR_line_MHz": 1.72}, "Zn3": {"Vzz_1e21_V_per_m2": -1.39, "asymmetry": 0.61, "Vzz_axis": "along c (towards a neighbouring Ge)", "isotope": "67Zn", "quadrupole_coupling_size_MHz": 4.09, "highest_NQR_line_MHz": 1.16}, "Ge1": {"Vzz_1e21_V_per_m2": -15.7, "asymmetry": 0.0, "isotope": "73Ge", "quadrupole_coupling_size_MHz": 74.5, "highest_NQR_line_MHz": 12.4}, "Ge2": {"Vzz_1e21_V_per_m2": 1.15, "asymmetry": 0.08, "isotope": "73Ge", "quadrupole_coupling_size_MHz": 5.45, "highest_NQR_line_MHz": 0.907}, "Si": {"Vzz_1e21_V_per_m2": -5.47, "asymmetry": 0.0}}}, "structure": {"cell": {"a": 4.47, "c": 10.661}, "sites": [["Ba", "2g", 0, 0.5, 0.2484], ["Zn", "1a", 0, 0, 0], ["Zn", "1b", 0.5, 0.5, 0], ["Zn", "2g", 0, 0.5, 0.6264], ["Ge", "1c", 0.5, 0.5, 0.5], ["Ge", "2g", 0, 0.5, 0.8696], ["Si", "1d", 0, 0, 0.5]], "relaxed_in": "r²SCAN", "starting_structure": "a calculated one from the Alexandria database"}, "ground_state": {"method": "r²SCAN", "program": "dft", "energy_above_hull_meV_per_atom": 24, "magnetic_order": "none"}, "notes_on_the_results": {"notes": ["At Zn3, a coarser mesh of k-points changes the gradient by 9%.", "At Ba, Ge1, Ge2 and Si, a coarser mesh of k-points may change the gradient by up to a quarter, or by 0.04 × 10²¹ V/m² where it is small."]}, "run_times": {"this_property": ["r²SCAN single point with electric field gradients (10 atoms, 1,960 k-points): 26 s on 16 vCPUs (AMD EPYC).", "r²SCAN single point with electric field gradients (10 atoms, 864 k-points): 52 s on 4 vCPUs (AMD EPYC).", "Together these used 10 vCPU-minutes."]}}